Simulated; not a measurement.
{"formula": "C2H6BiN9OS", "space_group": "P-1", "property": "refractive index and optical absorption", "method": {"name": "r²SCAN+rVV10 by independent particles, moved to HSE06's gap, without excitons, local fields, phonons or spin–orbit coupling", "program": "dft", "known_error": "In our tests on 54 crystals with direct gaps over 1.2 eV, it missed the refractive index measured below the gap by 3% on average, while Abbe numbers were about a quarter too high, and absorption near the edge was often only half the measured."}, "notes": ["Local fields would lower the index and the absorption most for light polarised perpendicular to its layers. In our tests on four layered semiconductors, that index less the one within the layers was 0.2 to 0.6 too high, so a large birefringence may be half the real one, and a small one many times too small or of the wrong sign. If p, d or f levels of Bi form a band edge, spin–orbit coupling mixes them, which can brighten a weak or forbidden transition, though not one that parity forbids, and can shrink the spread between polarisations.", "The onsets share the error of HSE06's gap. In our tests on 56 compounds of Tl, Pb or Bi, HSE06 without spin–orbit coupling missed the measured gap by 0.5 eV on average, and was usually too wide.", "Coordinates of k are in the reciprocal axes of the conventional cell.", "The remaining notes are on the crystal's structure and ground state.", "r²SCAN makes azides too stable beside N₂. So an azide can seem stable though the real one would release energy by giving off N₂.", "Without spin–orbit coupling, the gap in r²SCAN+rVV10 of a compound of Pb, Bi or Po can be far wider than the real one, as it is in PbTe and Bi₂Te₃.", "With spin–orbit coupling a gap in r²SCAN+rVV10 is usually too narrow, so it needn't be nearer the real one than the gap without."], "caution": "Some of these results are doubtful; see the notes after them.", "structure": {"cell": {"a": 6.309, "b": 6.876, "c": 11.391, "alpha": 98.26, "beta": 103.97, "gamma": 104.64}, "sites": [["Bi", "2i", 0.2221, 0.3259, 0.0457], ["C", "2i", 0.121, 0.1533, 0.4055], ["C", "2i", 0.4193, 0.7381, 0.5595], ["O", "2i", 0.3105, 0.3697, 0.2657], ["N", "2i", -0.0083, 0.6207, 0.3226], ["N", "2i", 0.0064, 0.5943, 0.2239], ["N", "2i", 0.0224, 0.5657, 0.1195], ["N", "2i", 0.1272, 0.9336, 0.9242], ["N", "2i", 0.2715, 0.8722, 0.8948], ["N", "2i", 0.4087, 0.812, 0.8633], ["N", "2i", 0.411, 0.1652, 0.6944], ["N", "2i", 0.4394, 0.2595, 0.7911], ["N", "2i", 0.4705, 0.3597, 0.8932], ["H", "2i", 0.0489, 0.8851, 0.6596], ["H", "2i", 0.1323, 0.0258, 0.451], ["H", "2i", 0.1601, 0.2954, 0.4737], ["H", "2i", 0.2857, 0.6721, 0.6002], ["H", "2i", 0.3889, 0.8715, 0.5258], ["H", "2i", 0.4295, 0.6266, 0.4846], ["S", "2i", 0.3197, 0.176, 0.3169]], "relaxed_in": "r²SCAN+rVV10", "starting_structure": "a measured one from the Crystallography Open Database"}, "values": {"refractive_index_at_long_wavelengths": 2.04, "electronic_permittivity": 4.18, "refractive_index_at_589_nm": 2.13, "refractive_index_at_589_nm_by_polarisation": {"at 27° from b": 1.86, "at 37° from a": 2.0, "at 33° from c": 2.49}, "birefringence_at_long_wavelengths": 0.552, "birefringence_at_589_nm": 0.628, "abbe_number": 16, "onset_of_direct_absorption_at_1_per_μm_eV": 3.88, "onset_above_band_gap_eV": 0.15, "onset_of_direct_absorption_at_10_per_μm_eV": 4.24, "direct_absorption_at_589_nm_per_μm": 0, "efficiency_of_an_ideal_solar_cell_0.5_μm_thick_by_direct_absorption_percent": 0.1}, "ground_state": {"method": "r²SCAN+rVV10", "program": "dft", "energy_above_hull_meV_per_atom": 437, "magnetic_order": "none"}, "notes_on_the_results": {"notes": ["Every transition is moved up by 0.64 eV, which makes the least direct gap 3.88 eV, as in HSE06. The band gap in HSE06 is 3.72 eV, and without phonons nothing is absorbed between the two.", "The transition across r²SCAN+rVV10's least direct gap, at a point near k = (0.35, −0.1, 0.2), is weak: its Kane energy 2|p|²/m is 0.33 eV, as a mean over polarisations. The first transition at that point whose mean Kane energy is 1 eV or more lies 0.69 eV higher.", "Some polarisation reaches 1 per μm at 3.88 eV, and at 4.17 eV all of them do, a spread of 0.29 eV. The first polarisation lies at 39° from a and the last at 11° from c, 79° apart.", "Up to 11 eV, the mean ε₂, smoothed by 0.1 eV, has peaks of 7.5 at 5.2 eV and 5.3 at 6.6 eV.", "Spin–orbit coupling, which is left out, narrows the least direct gap by 0.63 eV, and may move the onsets by as much. A solar cell's efficiency could be far from this one."]}, "run_times": {"this_property": ["HSE06 single point with band energies (40 atoms, 18 k-points, bands at 7 k-points): 48 s on 16 vCPUs (AMD EPYC).", "r²SCAN+rVV10 single point with independent-particle optics, 2 runs (40 atoms, 40 k-points): 28 s (1 k-point for the optics, 59 empty bands) and 4.3 min (105 empty bands, k·p interpolation between the k-points) on 16 vCPUs (AMD EPYC).", "Together these used 89 vCPU-minutes."]}}